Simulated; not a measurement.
{"formula": "K4La3PrSe8", "space_group": "R-3m", "property": "effective masses", "method": {"name": "r²SCAN+rVV10 without spin–orbit coupling or phonons, as the bare bands' conductivity masses, averaged over each edge's carriers at 300 K", "program": "Our DFT code and BoltzTraP2 26.3.1", "known_error": "We have no test with 4f electrons in the core, and in our tests against HSE06 with spin–orbit coupling, r²SCAN's mean masses were 8% off for the electrons of 12 semiconductors and 13% off for the holes of nine, which were mostly too light."}, "notes": ["A carrier's mass is the harmonic mean over directions.", "The distance to the next band is the least at one k-point, among the states within 0.1 eV of the edge.", "Real 4f levels, which are left out, can lie within the gap, and then take the place of a band edge.", "Spin–orbit coupling splits a degenerate valence top, and can make the holes' density-of-states mass lighter.", "The calculated cell is nearly 4 copies of a smaller one. That folds the bands, so the next band can be the same one, brought from another wavevector.", "The remaining notes are on the crystal's structure and ground state.", "Pr is calculated as trivalent, with its 4f electrons held in the core, so their moment and levels are left out. Its PAW file is pslibrary's, regenerated with an added f projector that was set by agreement with VASP.", "The gap in r²SCAN+rVV10 is usually too narrow, but the 4f levels that are left out, above all Pr's and Tb's, can really lie inside a wide gap, and make the real one narrower still."], "structure": {"cell": {"a": 8.796, "c": 22.64}, "sites": [["K", "3a", 0, 0, 0], ["K", "9e", 0.5, 0, 0], ["La", "9d", 0.5, 0, 0.5], ["Pr", "3b", 0, 0, 0.5], ["Se", "6c", 0, 0, 0.2387], ["Se", "18h", 0.1657, 0.8343, 0.5719]], "relaxed_in": "r²SCAN+rVV10", "starting_structure": "a calculated one from the Alexandria database"}, "values": {"electron_mass_mₑ": 0.7, "electron_masses_by_direction_mₑ": {"in the ab plane": 0.66, "along c": 0.77}, "electron_density_of_states_mass_mₑ": 0.98, "effective_density_of_conduction_states_at_300_K_per_cm3": 2.4e+19, "distance_to_the_next_conduction_band_eV": 0.02, "hole_mass_mₑ": 1.1, "hole_masses_by_direction_mₑ": {"in the ab plane": 0.81, "along c": 2.9}, "hole_density_of_states_mass_mₑ": 1.9, "effective_density_of_valence_states_at_300_K_per_cm3": 6.4e+19, "distance_to_the_next_valence_band_eV": 0.0}, "ground_state": {"method": "r²SCAN+rVV10", "program": "our DFT code", "energy_above_hull_meV_per_atom": 0, "magnetic_order_without_4f_moments": "none"}, "notes_on_the_results": {"notes": ["Two bands meet at the valence top, to within 5 meV."]}, "run_times": {"this_property": ["Our DFT code, r²SCAN+rVV10 single point with band energies, 6 runs (16 atoms, 25 k-points): from 14 s (bands at 19 k-points) to 26 s (bands at 320 k-points) on 16 vCPUs, summing to 2.1 min.", "BoltzTraP2, band interpolation and Boltzmann transport (16 atoms, 12 bands, 473 irreducible k-points): 11 s on 4 vCPUs (Intel Xeon).", "Together these used 34 vCPU-minutes."]}}